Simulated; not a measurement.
{"formula": "BeAlSiO4(OH)", "space_group": "P2_1/c", "property": "relaxed structure and ground state", "method": {"name": "optB88-vdW", "program": "VASP 6.6.1", "in_general": "The crystal is relaxed with density functional theory in VASP, a plane-wave PAW code, using optB88-vdW, a nonlocal van der Waals functional, with spin. DFT starts from a learned potential's guess (PET-MAD or PET-OMat) where that lies near the starting structure, and from the starting structure too where the guess goes far. A few collinear magnetic orders are tried wherever a moment survives, and the relaxation keeps the starting symmetry unless such an order lowers it. All this is at 0 K, for perfectly ordered crystals, without zero-point energy, spin–orbit coupling or a Hubbard U. VASP gives the energies, forces and stresses, and our own optimiser moves the atoms and the cell, with the stress corrected for the finite cutoff."}, "structure": {"cell": {"a": 4.66, "b": 14.401, "c": 4.81, "beta": 100.24}, "sites": [["Be", "4e", 0.0437, 0.1991, 0.3264], ["Al", "4e", 0.4573, 0.5555, 0.2483], ["H", "4e", 0.5137, 0.2053, 0.4804], ["Si", "4e", 0.036, 0.6002, 0.6776], ["O", "4e", 0.0274, 0.7003, 0.8447], ["O", "4e", 0.1506, 0.6229, 0.3784], ["O", "4e", 0.2625, 0.5318, 0.882], ["O", "4e", 0.2906, 0.0535, 0.8989], ["O", "4e", 0.3805, 0.169, 0.3424]], "relaxed_in": "optB88-vdW", "starting_structure": "a measured one from the Crystallography Open Database", "before_relaxation": {"space_group": "P2_1/c", "cell": {"a": 4.634, "b": 14.322, "c": 4.78, "beta": 100.31}, "sites": [["Be", "4e", 0.0429, 0.1994, 0.3259], ["Al", "4e", 0.4571, 0.5553, 0.2488], ["H", "4e", 0.489, 0.198, 0.437], ["Si", "4e", 0.0364, 0.6003, 0.6775], ["O", "4e", 0.0248, 0.6998, 0.8431], ["O", "4e", 0.1521, 0.623, 0.38], ["O", "4e", 0.263, 0.5324, 0.8818], ["O", "4e", 0.2887, 0.0531, 0.8994], ["O", "4e", 0.3794, 0.168, 0.3404]]}}, "values": {"volume_Å3_per_atom": 8.82, "density_g_per_cm3": 3.03, "formation_energy_eV_per_atom": -2.787, "band_gap_eV": 5.54, "least_direct_gap_eV": 5.67, "magnetic_order": "none"}, "measured": ["Measured at an unlisted temperature: a = 4.634 Å, b = 14.322 Å, c = 4.780 Å and β = 100.31° (Hazen et al., American Mineralogist 71, 977, 1986; COD 9001014). The relaxed volume is 1.8% larger. In the measured cell, the relaxed fractional coordinates put every atom but H within 0.02 Å of its measured place, and every H within 0.25 Å. A measured place of H is often rough, above all where it was found with X-rays, which hardly see H and put it too near the atom that it is bonded to."], "notes_on_the_results": {"notes": ["Relaxed BeAlSiO₄(OH): space group P2_1/c, 36 atoms in the primitive cell, 8.82 Å³ per atom, 3.03 g/cm³", "Neighbours: Be has 4 O (1 at 1.62, 1 at 1.64 and 2 at 1.67 Å) [BeO₄ tetrahedron, angles 104 to 114°]. Al has 6 O at 1.86 to 1.99 Å [AlO₆ octahedron, angles 80 to 99°]. H has 1 O at 0.98 Å, and faces 1 O at 2.16 Å (O–H···O 136°). Si has 4 O (2 at 1.64 and 2 at 1.65 Å) [SiO₄ tetrahedron]. O1 has 1 Si at 1.65 Å and 2 Be at 1.67 Å. O2 has 1 Be at 1.64 Å, 1 Si at 1.65 Å and 1 Al at 1.92 Å. O3 and O4 have 1 Si at 1.64 Å and 2 Al at 1.86 to 1.99 Å. O5 has 1 H at 0.98 Å, 1 Be at 1.62 Å and 1 Al at 1.88 Å. The shortest Be–Si distance is 2.78 Å, Be–Be 2.82 Å, Al–Al 2.87 Å, Be–Al 3.09 Å, Al–Si 3.14 Å and Si–Si 3.34 Å.", "DFT ends in this structure both from the starting structure and from a learned potential's guess.", "Formation energy: −2.787 eV per atom, from hcp Be (space group P6_3/mmc), fcc Al (space group Fm-3m), H₂ molecules, Si (space group Fd-3m) and O₂ molecules.", "Magnetism: no moments survive from a start with parallel spins.", "Band gap (optB88-vdW): 5.54 eV, indirect, from the zone-boundary point k = (0, 0, 0.5) to Γ. The least direct gap is 5.67 eV, at Γ. Here k is in the reciprocal axes of the conventional cell."]}, "run_times": {"this_calculation": ["The learned potential PET-MAD, first guess at the structure, which DFT may not use (36 atoms): 20 s on 4 vCPUs (AMD EPYC).", "VASP, optB88-vdW single point, 3 runs (36 atoms): from 99 s (16 k-points, spin-polarised, light settings) to 3.4 min (72 k-points) on 32 vCPUs, summing to 7.0 min.", "The learned potential PET-OMat, finite-difference Hessian to precondition DFT's relaxation, 2 runs (36 atoms): 15 s each on 4 vCPUs (AMD EPYC).", "VASP, optB88-vdW relaxation, 2 runs (36 atoms): 4.0 min (16 k-points, 4 steps) and 7.0 min (12 k-points, 12 steps) on 32 vCPUs (Intel Xeon).", "VASP, optB88-vdW single point with band energies (36 atoms, 30 k-points, bands at 102 k-points): 4.7 min on 32 vCPUs (AMD EPYC).", "Together these used 12 vCPU-hours."]}}